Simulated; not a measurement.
{"fragment": "cyclo[C(CH2)CCCHCH]", "formula": "C6H4", "face": "ScSi(010)", "about": "Part of a network of reactions for the thermal atomic layer deposition of ScSi on itself. The slab was cut from the crystal at rev-vdW-DF2's lattice (a = 3.975, b = 9.870, c = 3.658 Å), and is 7.6 Å thick, with its lowest 50% of atoms held and Sc and Si outermost. In rev-vdW-DF2 it had the lowest surface energy of 26 endings of 9 low-index faces that aren't polar, each in its smallest cell, at chemical potentials midway between those of the film's equilibria with its two neighbouring solids. In rev-vdW-DF2's tests of this slab with Cl, CO and an adatom, a finer k-mesh than the energies' moved an energy of adsorption by up to 0.01 eV (0.6%), a wider cell (where the site was the same) by 0.007 eV (0.3%), and more held layers by 0.02 eV (1.1%), where the percentages are of those energies' mean size. Its low work function can bring the program's warning of density in the vacuum, but 7.5 Å more vacuum moved the energies of HN(CH₃)₂, CH₃ and Br by at most 0.001 eV (0.1% of their binding).", "method": "Plane-wave PAW DFT. rev-vdW-DF2 made the structures and vibrations, from starts that learned potentials proposed, and r²SCAN+rVV10, optB88-vdW and RPBE are single points on those structures. optB88-vdW is close kin to rev-vdW-DF2, so their agreement shows little, and RPBE has no dispersion, so it binds large fragments too weakly. A star marks what is adsorbed. Each fragment is alone in its cell on a clean face, where a film that grows is crowded and rough. Energies are electronic, with no zero-point energy unless they say so. The slab is Sc32Si32, with its lowest 32 atoms held, in a cell of 1.16 nm² by 25 Å, with a dipole correction. Its k-mesh is 2×2 shifted for structures and 3×3 for energies, which are extrapolated from a Gaussian smearing of 0.2 eV. Each energy had a search for lower electronic states. rev-vdW-DF2's also tested for a magnet, and the other methods have spin only where it found one. Free molecules and solids were relaxed in rev-vdW-DF2 too, in cells and meshes of their own, and each method has one cutoff for them and the slab. Atoms count as bonded within 1.22 times the sum of their covalent radii plus 0.1 Å, and hollows of different stacking aren't told apart. Wavenumbers are with the slab held still, so by the reduced mass the stretch of a bond to one of its atoms is too low, by up to about half where that atom is much the lighter.", "search": "The learned potential PET-MAD relaxed 112 starts, which were made by docking it at random sites. It then tried 96 changes to the lowest. Another learned potential relaxed 144 more starts. DFT relaxed 4 of the proposed structures.", "known_errors": ["Against 9 binding energies of H, O and small molecules on Ru, Rh and Ir, derived from measurements, the mean absolute error was 0.33 eV (29% of the mean size) in rev-vdW-DF2, 0.49 (43%) in r²SCAN+rVV10, 0.33 (29%) in optB88-vdW and 0.29 (25%) in RPBE. In rev-vdW-DF2, all of them were too strong. RPBE's error is mostly that of NH₃ and two alkanes, which it binds too weakly or not at all. In rev-vdW-DF2, 7 differences between them of over 0.2 eV (0.61 on average) were 25% off, and 100% had the right sign. So rev-vdW-DF2 missed our pass mark (0.2 eV and 25%, with differences under 50% off and 85% right in sign). Trends between faces are barely tested. No measured case had a halogen, a precursor or a large ligand, or was on Mo or a compound.", "A random 75 early fragments were searched again, about three times as hard and from another seed. In rev-vdW-DF2 that found a state over 0.1 eV lower (3% of a mean formation energy) in 6 of them, by at most 0.8 eV. The larger ones among them had had about 50 to 65 starts on PET-MAD, where later ones have 112."], "first_starts_that_became_something_else_on_PET-MAD": {"[CH2][C]12[C][C]1[CH][CH]2*": 1, "CH2C(CH)CCCH*": 1}, "formation_energy_eV": {"reaction": "6 CH4(g) → cyclo[C(CH2)CCCHCH]* + 10 H2(g)", "rev-vdW-DF2": 6.16, "r²SCAN+rVV10": 7.05, "optB88-vdW": 6.08, "RPBE": 8.03, "range": "1.95 eV, 29% of their mean size (0.97 eV without RPBE)", "signs": "agree"}, "in_rev-vdW-DF2": {"bonded": "C to 1 Sc (×4); C to 2 Sc and 1 Si (×2)", "bonds_to_the_slab_Å": {"C1–Sc(s)": [2.32], "C4–Sc(s)": [2.61], "C5–Si(s)": [1.94], "C5–Sc(s)": [2.37, 2.43], "C6–Si(s)": [2.04], "C6–Sc(s)": [2.32, 2.33], "C7–Sc(s)": [2.48], "C9–Sc(s)": [2.6]}, "own_bonds_Å": {"C1–C4": 1.46, "C4–C5": 1.46, "C5–C6": 1.47, "C6–C7": 1.43, "C4–C9": 1.43, "C7–C9": 1.42}, "bader_charge_e": -2.56, "bader_charges_e": {"C1": -0.37, "C4": -0.08, "C5": -0.95, "C6": -0.84, "C7": -0.15, "C9": -0.14}, "work_function_eV": {"clean": 2.93, "with_it": 3.31}, "d_band_centre_of_the_bonded_atoms_when_clean_eV": 1.38, "largest_move_of_a_slab_atom_Å": 0.21, "wavenumbers_cm-1": "122 155 181 279 302 340 355 399 444 601 635 650 753 798 835 842 945 977 1009 1057 1130 1240 1250 1345 1376 1418 2925 2990 3061 3101", "poses_and_their_eV_above_it_on_the_structures_mesh": [["C to 1 Sc (×4); C to 2 Sc and 1 Si (×2)", 0.0], ["C to 1 Sc (×3); C to 2 Sc and 1 Si (×2)", 0.08], ["C to 1 Sc (×4); C to 2 Sc and 1 Si; C to 2 Sc", 0.23], ["C to 1 Sc (×3); C to 2 Sc and 1 Si (×2)", 0.27]], "structure_Å": "C1 0.00 0.00 2.26; H2 -1.08 0.14 2.44; H3 0.44 -0.63 3.05; C4 0.71 1.26 2.07; C5 0.36 2.29 1.10; C6 1.32 3.39 1.20; C7 2.26 2.99 2.21; H8 3.10 3.59 2.56; C9 1.92 1.70 2.68; H10 2.45 1.15 3.46; Sc(s) -0.02 -1.00 0.16; Sc(s) 2.42 1.64 0.13; Si(s) -0.30 1.66 -0.61; Sc(s) -0.47 4.32 0.07; Si(s) 2.21 4.40 -0.33"}, "run_times": ["a search for a fragment's poses with the learned potential PET-MAD (74 atoms): 848 s on 16 vCPUs (Intel Xeon).", "relaxations with a learned potential, and not DFT (74 atoms): 27 s on one shared H100.", "rev-vdW-DF2 relaxation of a slab, 5 runs (64 to 74 atoms): 66 to 162 s each on 16 vCPUs (AMD EPYC, Intel Xeon).", "rev-vdW-DF2 single point on a slab, with a search for lower electronic states, 4 runs (64 to 74 atoms): 26 to 296 s each on 16 vCPUs (AMD EPYC, Intel Xeon).", "r²SCAN+rVV10 single point on a slab, with a search for lower electronic states, 2 runs (64 to 74 atoms): 99 to 328 s each on 16 vCPUs (AMD EPYC, Intel Xeon).", "optB88-vdW single point on a slab, with a search for lower electronic states, 2 runs (64 to 74 atoms): 34 to 60 s each on 16 vCPUs (AMD EPYC).", "RPBE single point on a slab, with a search for lower electronic states, 2 runs (64 to 74 atoms): 48 to 53 s each on 16 vCPUs (Intel Xeon).", "rev-vdW-DF2 force constants of an adsorbate by finite differences in the DFT code, 2 runs (74 atoms): 389 to 1,175 s each on 16 vCPUs (AMD EPYC, Intel Xeon)."]}